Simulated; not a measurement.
{"formula": "HfRh", "space_group": "Pm-3m", "property": "orbital make-up of the electronic states", "method": {"name": "r²SCAN, with Löwdin's projections of the states", "program": "our DFT code", "known_error": "In our tests on 61 crystals, our DFT code and VASP agreed within 0.05 eV on a centre and 1 point on a share nine times in ten, but another choice of orbitals often changes a share by 10 to 60% of itself, and typically moves a centre by 0.1 eV, or by 0.3 for an early metal's d and 0.7 for a metal's p."}, "notes": ["Our DFT code projects the states on free atoms' orbitals, made orthogonal by Löwdin's method, and our own script averages over energy, so counts and shares are approximate.", "A shell's centre is the mean energy of the middle 80% of its filled states, over all its element's atoms, and its marks are the means around their 10% and 90% points. Its count includes its share of the bonds, so a formally empty shell has one too.", "Energies are from the Fermi level, and states are counted down to −12 eV, or −17 for Hf 5d. A shell may have gaps between its marks, so its centre is a mean and needn't be a level. Weight in a distant band can pull a mark far out, and the centre too.", "Densities of states are of both spins, and are converged to about 5%, except beside narrow peaks and in dips. Those at the Fermi level are averaged over about 0.1 eV, so beside a steep edge they take in its tail.", "The rest of the states lies in shells that aren't named, such as most elements' outer s, or in no orbital, as between the atoms. Most metals' empty p shells aren't projected on, so their neighbours' counts and shares take in part of that weight.", "These states are calculated without spin–orbit coupling, which would split Hf 5d.", "The remaining notes are on the crystal's structure and ground state.", "A real form can lie above another if it is made at high pressure or temperature. DFT can also misrank two forms, as r²SCAN puts rutile above anatase, and hcp Co above bcc."], "structure": {"cell": {"a": 3.254}, "sites": [["Hf", "1a", 0, 0, 0], ["Rh", "1b", 0.5, 0.5, 0.5]], "relaxed_in": "r²SCAN", "starting_structure": "a measured one from the Crystallography Open Database"}, "values": {"filled_shells": {"Hf 5d": {"electrons_per_atom": 2.9, "centre_eV": -3.32, "lower_mark_eV": -5.2, "upper_mark_eV": -0.6}, "Rh 4d": {"electrons_per_atom": 8.3, "centre_eV": -3.44, "lower_mark_eV": -4.9, "upper_mark_eV": -1.7}}, "states_at_the_fermi_level_per_eV_per_atom": 0.86, "mean_states_per_eV_per_atom_in_ranges_from_the_fermi_level": {"−1.5 to 0 eV": 0.44, "−0.3 to 0 eV": 0.89, "0 to 0.3 eV": 0.94, "0 to 1.5 eV": 1.1}, "shares_at_the_fermi_level_percent": {"Hf 5d": 44, "Rh 4d": 40, "the rest": 16}, "states_at_the_fermi_level_per_eV_per_atom_of_its_element": {"Hf 5d": 0.76, "Rh 4d": 0.69}}, "ground_state": {"method": "r²SCAN", "program": "our DFT code", "energy_above_hull_meV_per_atom": 71, "magnetic_order": "none"}, "notes_on_the_results": {"notes": ["Within 1.5 eV of the Fermi level the density of states, per eV and atom and averaged over about 0.1 eV, is highest (1.32) at +1.10 eV. Within 1.5 eV of the Fermi level it is lowest (0.16) at −1.15 eV.", "The remaining notes are on the crystal's structure and ground state.", "The crystal lies 71 meV per atom above another structure of this formula, one built by analogy with a form of ZrRh, in space group Cmcm."]}, "run_times": {"this_property": ["Our DFT code, r²SCAN single point with density of states (2 atoms, 11×11×11 k-mesh, 20×20×20 k-mesh for the density of states): 4 s on 4 vCPUs (AMD EPYC)."]}}